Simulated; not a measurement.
{"material": "amorphous SiO₂/largely crystalline HfO₂ with an oxide layer of 75% Ca and 25% W", "family": "dipole layers between amorphous silica and largely crystalline hafnia", "design": {"dopant": "W", "codopant": "Ca", "share": 75}, "added_cations_1e14_per_cm2": {"Ca": 5.44, "W": 1.81}, "method": "Learned potentials made this structure. NEP89 quenched the two films, and PET-MAD relaxed them, and then, with every mass set to 25 u, melted the middle of the stack at 5000 K, held it at 3200 K for 4.5 ps, cooled it to 1400 K in 9 ps and then to 100 K, and relaxed it. r²SCAN at 500 eV (PAW, Γ point, dipole correction) then relaxed it for up to 12 steps, towards 0.12 eV/Å. Atoms tagged 0 stayed where the potentials put them, and those tagged 2 moved as one body. The undoped stacks' and crystalline oxides' values were calculated beforehand in the DFT code, with the same PAW files. A threshold shift is the vacuum step of a blank, which is the same stack with a layer of HfO₂, less this stack's.", "check_against_measurements": "This method missed its check: for six elements, differences between mean shifts were 0.32 V off, where 0.25 was allowed and predicting no change gives 0.44. That supports a large change's direction, and not its size. The other quantities are unchecked. No measured shift was compared for Ca. No measured shift was compared for W.", "limits": "There is no silicon channel, gate metal or fixed charge, and the layer was put at the interface by hand. The potentials have no explicit long-range electrostatics. PET-MAD's energies favour large dipoles more than r²SCAN's do, so it probably exaggerates differences between layers. The slab's free faces can set its gap. The melt's height is fixed by an assumed volume for each oxide, which the added thickness mostly repeats.", "note": "This is one small glass. Its step scatters from glass to glass by 0.6 to 1.2 V, depending on the layer, so only the mean of many is a prediction. A state's shares are as the DFT code divides it among the atoms, and another division would give other shares.", "zero_of_the_shifts": "The blank only adds HfO₂ to HfO₂, which should shift nothing, yet its vacuum step lies 0.26 ± 0.05 V from that of the stack with no layer, for an unknown cause. So the zero of these shifts is unsure by about that much, and those from the blank were mostly more negative than the measured ones.", "threshold_shift_of_all_cells_V": {"mean": -0.67, "standard_error": 0.084, "cells": 128, "mean_from_the_stack_with_no_layer": -0.406}, "r2SCAN": {"vacuum_step_hafnia_less_silica_eV": -0.614, "slab_gap_eV": 2.71, "highest_filled_state_shares": {"Si": 0.0, "O": 0.94, "Hf": 0.05, "W": 0.0, "Ca": 0.02}, "lowest_empty_state_shares": {"Si": 0.03, "O": 0.39, "Hf": 0.0, "W": 0.57, "Ca": 0.0}, "threshold_shift_V": -0.759, "largest_force_left_eV_per_angstrom": 0.056, "dopants": {"Ca": {"effective_coordination_number": 4.74, "oxygen_bond_angstrom": 2.327, "share_of_its_oxygens_on_Si": 0.36, "share_of_its_oxygens_on_Hf": 0.6}, "W": {"effective_coordination_number": 4.35, "oxygen_bond_angstrom": 1.815, "share_of_its_oxygens_on_Si": 0.44, "share_of_its_oxygens_on_Hf": 0.11}}, "Si_O_Si_bridges": 42, "oxygens_on_one_Si": 12, "O_O_bonds": 0}, "structure_from_the_learned_potentials": {"cell_angstrom": [10.5, 10.5, 29.0], "elements": "Si Si Si O Si O Si O O O O Si Si Si Si O O Si O Si Si O O Si O Si O O Si O O Si O Si O Si Si O Si Si Si O O O O O O O O Si O O O O Si O O O O O O O O O O O O O O O O O O Hf Hf O O O O O O O O O Hf O O O O O O O O Hf O O O Hf O Hf O O Hf O Hf Hf Hf O O O Hf O O Hf Hf O O Hf O O Hf Hf O O O Hf Hf O O Hf Hf O Hf O O O O Hf Hf O O Hf O O O W O O O O O O Ca O W Ca Ca O Ca Ca O O Ca O", "tags": "10111100011101110101110110100110100001000111000001010100100100000101011121111211211122212221211122121122112222222211222211212111121121211212122111111111111111111111", "positions_angstrom": [[4.546, 5.92, 10.433], [4.583, 10.281, 6.114], [5.596, 5.98, 12.983], [0.51, 10.174, 12.21], [9.546, 9.535, 11.934], [8.057, 4.121, 10.125], [7.96, 3.932, 8.5], [3.571, 0.845, 5.356], [2.392, 4.998, 7.618], [9.346, 2.468, 11.888], [5.662, 6.813, 9.642], [4.359, 7.871, 14.94], [2.43, 1.911, 5.873], [2.806, 1.412, 11.308], [5.282, 2.807, 10.445], [2.869, 0.812, 9.807], [4.439, 0.126, 7.717], [0.313, 2.918, 12.576], [9.932, 1.533, 7.372], [8.107, 5.264, 11.323], [8.252, 1.527, 11.179], [5.169, 4.414, 10.468], [4.771, 2.489, 8.895], [10.046, 8.561, 14.798], [6.788, 6.062, 11.886], [3.667, 1.329, 8.518], [3.147, 6.167, 9.696], [2.744, 3.464, 5.445], [8.448, 7.494, 6.671], [8.3, 0.078, 11.979], [4.28, 6.314, 11.997], [3.612, 7.319, 6.401], [0.952, 4.413, 12.476], [7.721, 10.218, 5.932], [0.664, 5.128, 5.752], [2.115, 6.365, 8.45], [6.062, 6.389, 8.14], [8.782, 4.858, 12.698], [2.249, 4.91, 5.993], [8.604, 1.15, 8.226], [9.87, 1.815, 5.768], [1.432, 2.1, 11.67], [9.754, 8.716, 10.521], [8.995, 6.399, 10.488], [9.361, 3.34, 5.431], [0.924, 1.578, 5.304], [7.606, 2.42, 8.041], [9.434, 7.773, 7.949], [8.337, 8.736, 5.63], [9.82, 7.416, 9.504], [4.711, 6.505, 7.279], [6.69, 2.069, 10.945], [7.852, 10.403, 7.545], [4.789, 8.614, 16.285], [9.651, 4.77, 6.175], [9.295, 4.494, 7.747], [0.754, 6.689, 9.286], [6.132, 10.405, 5.587], [3.072, 6.178, 5.345], [9.207, 8.885, 16.109], [4.128, 8.732, 5.815], [7.008, 7.414, 7.365], [8.808, 6.131, 5.84], [6.715, 4.896, 8.129], [2.352, 7.602, 7.411], [9.328, 8.57, 13.286], [8.712, 0.802, 5.189], [0.92, 9.529, 14.687], [2.51, 1.845, 7.5], [8.912, 1.03, 9.772], [5.592, 7.205, 14.076], [0.142, 2.498, 14.123], [8.723, 1.571, 23.738], [4.204, 8.569, 18.301], [6.632, 10.452, 19.869], [5.273, 4.53, 13.566], [2.58, 2.949, 17.929], [8.693, 3.322, 21.783], [7.723, 1.746, 19.612], [0.026, 1.503, 20.188], [1.039, 8.557, 23.811], [2.939, 10.276, 18.135], [0.276, 6.792, 17.936], [10.485, 5.168, 20.123], [4.848, 5.059, 22.267], [8.727, 8.563, 23.747], [8.69, 10.31, 21.791], [2.516, 1.552, 19.954], [5.968, 3.312, 21.971], [3.478, 1.563, 23.75], [8.696, 6.821, 21.782], [4.997, 4.364, 16.095], [0.723, 6.815, 21.982], [1.536, 6.772, 19.71], [2.777, 7.034, 17.809], [5.328, 5.068, 20.241], [3.479, 8.554, 23.738], [7.437, 6.812, 23.364], [8.508, 1.648, 16.641], [10.103, 5.067, 22.269], [2.439, 5.022, 19.658], [3.177, 6.763, 15.03], [7.432, 3.317, 23.364], [3.444, 6.792, 21.79], [6.595, 6.646, 19.758], [1.554, 10.28, 19.721], [10.103, 8.562, 22.28], [3.438, 10.316, 21.793], [3.439, 3.303, 21.784], [3.477, 5.05, 23.744], [10.104, 1.564, 22.276], [1.036, 1.565, 23.806], [1.034, 5.065, 23.802], [7.435, 10.314, 23.372], [3.988, 1.548, 18.437], [5.655, 8.593, 20.136], [0.716, 3.314, 21.985], [2.188, 10.31, 23.381], [6.288, 8.56, 23.795], [0.717, 10.312, 21.998], [6.465, 3.317, 19.878], [1.564, 6.451, 16.245], [6.282, 5.063, 23.793], [4.129, 2.328, 11.487], [8.724, 5.071, 23.734], [9.32, 5.208, 18.252], [1.375, 3.272, 19.636], [5.514, 10.391, 18.228], [5.225, 1.467, 20.235], [2.187, 6.806, 23.374], [9.542, 8.622, 18.185], [0.053, 8.55, 20.038], [4.847, 1.564, 22.273], [8.279, 7.152, 18.708], [6.285, 1.57, 23.796], [10.336, 3.26, 18.251], [2.662, 8.491, 19.863], [4.855, 8.558, 22.271], [9.322, 1.41, 18.397], [5.962, 10.313, 21.987], [6.534, 2.223, 14.571], [2.187, 3.31, 23.372], [5.969, 6.809, 21.973], [5.397, 6.873, 18.286], [0.237, 10.392, 18.118], [2.01, 9.383, 13.149], [4.598, 1.616, 16.309], [1.73, 4.669, 15.775], [9.013, 4.921, 16.42], [8.159, 9.976, 18.624], [7.645, 4.796, 19.276], [3.32, 2.765, 14.279], [8.61, 3.345, 14.923], [3.59, 9.05, 14.065], [4.946, 2.95, 15.078], [10.421, 6.304, 12.677], [6.685, 0.399, 16.246], [0.198, 7.078, 14.863], [1.538, 2.506, 15.893], [4.09, 4.978, 18.09], [3.042, 0.109, 12.242], [1.772, 7.825, 12.44], [2.861, 4.858, 13.574], [5.35, 3.099, 18.35]]}, "structure_after_r2SCAN": {"cell_angstrom": [10.5, 10.5, 29.0], "elements": "Si Si Si O Si O Si O O O O Si Si Si Si O O Si O Si Si O O Si O Si O O Si O O Si O Si O Si Si O Si Si Si O O O O O O O O Si O O O O Si O O O O O O O O O O O O O O O O O O Hf Hf O O O O O O O O O Hf O O O O O O O O Hf O O O Hf O Hf O O Hf O Hf Hf Hf O O O Hf O O Hf Hf O O Hf O O Hf Hf O O O Hf Hf O O Hf Hf O Hf O O O O Hf Hf O O Hf O O O W O O O O O O Ca O W Ca Ca O Ca Ca O O Ca O", "tags": "10111100011101110101110110100110100001000111000001010100100100000101011121111211211122212221211122121122112222222211222211212111121121211212122111111111111111111111", "positions_angstrom": [[4.56, 5.867, 10.421], [4.583, 10.281, 6.114], [5.694, 5.718, 12.922], [0.594, 10.062, 12.293], [9.647, 9.426, 11.961], [8.112, 4.036, 10.11], [7.96, 3.932, 8.5], [3.571, 0.845, 5.356], [2.392, 4.998, 7.618], [9.321, 2.371, 11.948], [5.654, 6.803, 9.642], [4.506, 7.596, 14.799], [2.43, 1.911, 5.873], [2.827, 1.324, 11.286], [5.294, 2.77, 10.447], [2.933, 0.715, 9.794], [4.439, 0.126, 7.717], [0.366, 2.738, 12.528], [9.932, 1.533, 7.372], [8.209, 5.215, 11.261], [8.252, 1.421, 11.2], [5.207, 4.373, 10.402], [4.771, 2.489, 8.895], [10.243, 8.185, 14.697], [6.853, 5.891, 11.818], [3.667, 1.329, 8.518], [3.153, 6.15, 9.696], [2.744, 3.464, 5.445], [8.448, 7.494, 6.671], [8.378, -0.05, 11.97], [4.336, 6.139, 12.009], [3.612, 7.319, 6.401], [1.118, 4.178, 12.446], [7.721, 10.218, 5.932], [0.664, 5.128, 5.752], [2.115, 6.365, 8.45], [6.062, 6.389, 8.14], [9.017, 4.864, 12.56], [2.249, 4.91, 5.993], [8.604, 1.15, 8.226], [9.87, 1.815, 5.768], [1.378, 1.905, 11.526], [9.858, 8.67, 10.515], [8.942, 6.38, 10.34], [9.361, 3.34, 5.431], [0.924, 1.578, 5.304], [7.606, 2.42, 8.041], [9.434, 7.773, 7.949], [8.337, 8.736, 5.63], [9.833, 7.407, 9.477], [4.711, 6.505, 7.279], [6.686, 1.983, 10.952], [7.852, 10.403, 7.545], [4.979, 8.237, 16.177], [9.651, 4.77, 6.175], [9.295, 4.494, 7.747], [0.758, 6.649, 9.29], [6.132, 10.405, 5.587], [3.072, 6.178, 5.345], [9.399, 8.413, 16.026], [4.128, 8.732, 5.815], [7.008, 7.414, 7.365], [8.808, 6.131, 5.84], [6.715, 4.896, 8.129], [2.352, 7.602, 7.411], [9.46, 8.354, 13.23], [8.712, 0.802, 5.189], [1.099, 9.178, 14.647], [2.51, 1.845, 7.5], [8.908, 0.994, 9.77], [5.773, 6.946, 14.002], [0.259, 2.262, 14.058], [9.07, 1.014, 23.587], [4.486, 8.047, 18.186], [6.92, 9.92, 19.729], [5.408, 4.241, 13.439], [2.855, 2.408, 17.781], [9.04, 2.765, 21.632], [8.004, 1.213, 19.467], [0.32, 0.955, 20.028], [1.386, 8.0, 23.66], [3.216, 9.736, 18.022], [0.548, 6.293, 17.809], [10.794, 4.588, 19.958], [5.194, 4.503, 22.116], [9.074, 8.007, 23.596], [9.037, 9.754, 21.64], [2.812, 1.021, 19.825], [6.314, 2.756, 21.82], [3.824, 1.007, 23.598], [9.043, 6.265, 21.631], [5.362, 3.786, 15.955], [1.07, 6.259, 21.831], [1.847, 6.247, 19.571], [3.042, 6.552, 17.666], [5.614, 4.522, 20.076], [3.826, 7.998, 23.587], [7.784, 6.256, 23.213], [8.733, 1.13, 16.515], [10.45, 4.511, 22.118], [2.739, 4.491, 19.502], [3.336, 6.48, 14.846], [7.779, 2.76, 23.213], [3.791, 6.236, 21.638], [6.856, 6.092, 19.573], [1.834, 9.747, 19.587], [10.45, 8.006, 22.129], [3.785, 9.76, 21.642], [3.786, 2.747, 21.633], [3.824, 4.494, 23.593], [10.451, 1.008, 22.125], [1.383, 1.009, 23.655], [1.381, 4.508, 23.65], [7.782, 9.758, 23.221], [4.261, 1.004, 18.298], [5.942, 8.04, 19.98], [1.062, 2.758, 21.834], [2.535, 9.754, 23.23], [6.635, 8.004, 23.644], [1.064, 9.756, 21.847], [6.721, 2.775, 19.703], [1.788, 6.087, 16.095], [6.629, 4.507, 23.642], [4.081, 2.341, 11.453], [9.071, 4.515, 23.583], [9.615, 4.685, 18.13], [1.666, 2.735, 19.491], [5.809, 9.865, 18.095], [5.514, 0.927, 20.083], [2.534, 6.25, 23.223], [9.819, 8.082, 18.073], [0.356, 8.006, 19.907], [5.194, 1.008, 22.122], [8.565, 6.6, 18.583], [6.632, 1.013, 23.646], [10.651, 2.687, 18.068], [2.963, 7.955, 19.754], [5.202, 8.002, 22.12], [9.59, 0.854, 18.255], [6.309, 9.757, 21.836], [6.704, 1.73, 14.289], [2.534, 2.754, 23.221], [6.316, 6.252, 21.822], [5.677, 6.34, 18.093], [0.517, 9.84, 17.976], [2.168, 9.238, 13.089], [4.905, 1.041, 16.163], [2.096, 4.306, 15.734], [9.385, 4.402, 16.29], [8.458, 9.435, 18.53], [7.911, 4.234, 19.07], [3.484, 2.311, 14.236], [8.695, 2.909, 14.846], [3.765, 8.822, 13.962], [5.15, 2.383, 14.951], [10.742, 6.14, 12.398], [6.945, -0.203, 16.102], [0.421, 6.715, 14.666], [1.508, 2.233, 15.923], [4.329, 4.451, 17.873], [3.133, 0.074, 12.267], [1.954, 7.778, 12.202], [3.079, 4.414, 13.529], [5.599, 2.559, 18.187]]}, "run_times": ["melt and quench of 2 cells with the learned potential PET-MAD, 64 runs (164 atoms): 2,000 to 4,723 s each on 4 vCPUs (AMD EPYC, Intel Xeon).", "r²SCAN relaxation, 128 runs (164 atoms): 108 to 701 s each on 16 vCPUs (AMD EPYC, Intel Xeon).", "HSE06 single point, 4 runs (164 atoms): 412 to 460 s each on 16 vCPUs (AMD EPYC)."]}